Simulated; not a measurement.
{"formula": "BiNiTaO6", "space_group": "P4_2nm", "property": "a calculation that gave no result", "of": {"calculation": "magnetocrystalline anisotropy", "settings": {"functional": "r2SCAN", "self-consistent": false}}, "method": {"name": "magnetocrystalline anisotropy, for the crystal as relaxed in r²SCAN+U (U = 2.4 eV on Ni)", "program": "dft"}, "notes": ["The remaining notes are on the crystal's structure and ground state.", "In our tests on oxides of divalent Mn or Ni, the gap in r²SCAN with a U was mostly too narrow, by up to 1.8 eV.", "r²SCAN+U can choose the wrong magnetic order, or give one to a crystal that really has none."], "structure": {"cell": {"a": 4.785, "c": 9.419}, "sites": [["Bi", "2a", 0, 0, 0], ["Ni", "2a", 0, 0, 0.3305], ["Ta", "2a", 0, 0, 0.6623], ["O", "4c", 0.1908, 0.1908, 0.5063], ["O", "4c", 0.1938, 0.1938, 0.8244], ["O", "4c", 0.2036, 0.2036, 0.1674]], "relaxed_in": "r²SCAN+U (U = 2.4 eV on Ni)", "starting_structure": "a calculated one from the Alexandria database"}, "ground_state": {"method": "r²SCAN+U", "program": "dft", "energy_above_hull_meV_per_atom": 60, "magnetic_order": "antiferromagnetic"}, "notes_on_the_results": {"notes": ["The anisotropy is not settled, since the spins' response to spin–orbit coupling comes out unstable. An unstable response may be the method's fault, or the calculated collinear order may be no minimum."]}, "run_times": {"this_calculation": ["r²SCAN single point with force-theorem magnetic anisotropy, stopped by an error, 3 runs (36 atoms, 45 k-points, spin-polarised): 2.9 to 5.0 min each on 16 vCPUs (AMD EPYC), summing to 11 min."]}}